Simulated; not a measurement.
{"formula": "Li2ZnGe", "space_group": "P6_3/mmc", "property": "band gap", "method": {"name": "HSE06, without phonons or spin–orbit coupling", "program": "dft", "known_error": "In our tests HSE06 closed several narrow gaps, of up to 0.3 eV, and an optical one of 0.75 eV. A zero can also be false where the real crystal has a lower symmetry."}, "structure": {"cell": {"a": 4.254, "c": 8.253}, "sites": [["Li", "4f", "1/3", "2/3", 0.5834], ["Zn", "2b", 0, 0, 0.25], ["Ge", "2c", "1/3", "2/3", 0.25]], "relaxed_in": "r²SCAN", "starting_structure": "a calculated one from the Materials Project"}, "values": {"band_gap_eV": 0.0}, "ground_state": {"method": "r²SCAN", "program": "dft", "energy_above_hull_meV_per_atom": 0, "band_gap_eV": 0.0, "magnetic_order": "none"}, "notes_on_the_results": {"notes": ["The remaining notes are on the crystal's structure and ground state.", "The crystal's relaxation began in space group P-3m1 with 16 atoms in the primitive cell, and ended within 0.03 Å of the higher symmetry of space group P6_3/mmc."]}, "run_times": {"this_property": ["HSE06 single point with band energies (8 atoms, 196 k-points, bands at 1 k-point): 28 s on 16 vCPUs (AMD EPYC)."]}}